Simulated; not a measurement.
{"step": "SiCl3N(C(CH3)(NCH3))(CH3)* → Me-amd* + SiCl3*", "abbreviations": {"Me-amd": "N,N'-dimethylacetamidinate, C4H9N2"}, "face": "NiSi₂(111)", "about": "Part of a network of reactions for the thermal atomic layer deposition of NiSi2 on itself. The slab was cut from the crystal at rev-vdW-DF2's lattice (a = 5.437 Å), and is 10.9 Å thick, with its lowest 50% of atoms held and Si outermost. In rev-vdW-DF2 it had the lowest surface energy of 18 endings of 9 low-index faces that aren't polar, each in its smallest cell, at chemical potentials midway between those of the film's equilibria with its two neighbouring solids. In rev-vdW-DF2's tests of this slab with Cl, CO and an adatom, a finer k-mesh than the energies' moved an energy of adsorption by up to 0.02 eV (2.5%), a wider cell (where the site was the same) by 0.009 eV (1.1%), and more held layers by 0.01 eV (1.2%), where the percentages are of those energies' mean size.", "method": "Plane-wave PAW DFT in our DFT code. rev-vdW-DF2 made the structures and vibrations, from starts that learned potentials proposed, and r²SCAN+rVV10, optB88-vdW and RPBE are single points on those structures. optB88-vdW is close kin to rev-vdW-DF2, so their agreement shows little, and RPBE has no dispersion, so it binds large fragments too weakly. A star marks what is adsorbed. Each fragment is alone in its cell on a clean face, where a film that grows is crowded and rough. Energies are electronic, with no zero-point energy unless they say so. The slab is Ni48Si96, with its lowest 72 atoms held, in a cell of 1.54 nm² by 30 Å, with a dipole correction. Its k-mesh is 2×2 shifted for structures and 2×2 shifted for energies, which are extrapolated from a Gaussian smearing of 0.2 eV. Each energy had a search for lower electronic states. rev-vdW-DF2's also tested for a magnet, and the other methods have spin only where it found one. Wavenumbers are with the slab held still, so by the reduced mass the stretch of a bond to one of its atoms is too low, by up to about half where that atom is much the lighter. Reactants and products are each at their lowest found, and apart, from runs that aren't among those timed here. For a metal complex that any cycle doses, a whole silane, H2, O2, O3 and N2O, that is only among the forms in which it lands from the gas. Free molecules and solids were relaxed in rev-vdW-DF2 too, in cells and meshes of their own, and each method has one cutoff for them and the slab. Atoms count as bonded within 1.22 times the sum of their covalent radii plus 0.1 Å, and hollows of different stacking aren't told apart.", "search": "The learned potential PET-MAD began 36 scans and 80 guesses with the bonds half made, and refined the lowest. Another learned potential climbed from 32 copies of the lowest tops. DFT tried 1 of the lowest paths, and a lower one may exist. Moves between sites and conformers are taken to be faster than the step. One calculator jumped between all these structures, which is the likely cause of any warning on its trajectory's energy.", "known_errors": ["Against 15 barriers of small molecules on Ru, Rh, Ir and NiAl, derived from measurements (three are those of functionals that match molecular beams, one of them RPBE), the mean absolute error was 0.41 eV (46% of the mean size) in rev-vdW-DF2, 0.50 (55%) in r²SCAN+rVV10, 0.35 (39%) in optB88-vdW and 0.16 (18%) in RPBE. On average rev-vdW-DF2 put the 7 from the gas 0.56 eV (77%) too low, the 5 splittings on the surface 0.29 eV (31%) too low and the 3 recombinations 0.28 eV (22%) too high. In rev-vdW-DF2, 29 differences between them of over 0.2 eV (0.87 on average) were 58% off, and 86% had the right sign. So rev-vdW-DF2 missed our pass mark (0.2 eV and 25%, with differences under 50% off and 85% right in sign). RPBE met it. Trends between faces are barely tested. No measured case had a halogen, a precursor or a large ligand, or was on Mo or a silicide.", "A random 162 steps were searched again on PET-MAD alone, about three times as hard and from another seed. In rev-vdW-DF2 its top was over 0.1 eV lower (about 14% of a typical barrier) in 24, and that much higher in 11. Only 10 of the lower ones were converged saddles that lead to the products, and those were at most 0.5 eV lower.", "As a test of the program alone, VASP made r²SCAN+rVV10 single points on the same structures for 1099 steps of smaller fragments without spin. Its barriers differed from our DFT code's by a mean 0.004 eV (0.6% of their mean size), and by at most 0.03."], "outcome": "On the lowest proposed path DFT couldn't converge this step's saddle, so the barrier is only an estimate, which may be too high or too low. The top is no stationary point: DFT relaxed it with its reacting coordinates held where PET-MAD's path was highest, and with springs on any other bond within the adsorbate that was about to part. Its distances from the slab were held too, as a first relaxation slid away from that point or was otherwise unsound. ", "in_rev-vdW-DF2": {"apart": {"SiCl3N(C(CH3)(NCH3))(CH3)*": "N to 1 Si", "Me-amd*": "N to 1 Si (×2)", "SiCl3*": "Si to 1 Si"}, "at_the_top": {"bonds_to_the_slab_Å": {"N5–Si(s)": [1.8], "Si16–Si(s)": [2.39], "Cl19–Si(s)": [2.69]}, "own_bonds_Å": {"C1–N5": 1.44, "N5–C6": 1.39, "C6–C7": 1.5, "C6–N11": 1.29, "N11–C12": 1.45, "Si16–Cl17": 2.07, "Si16–Cl18": 2.07, "Si16–Cl19": 2.15}, "bader_charge_e": -1.05, "bader_charges_e": {"C1": 0.34, "N5": -1.42, "C6": 1.0, "C7": 0.0, "N11": -1.14, "C12": 0.33, "Si16": 1.83, "Cl17": -0.73, "Cl18": -0.73, "Cl19": -0.7}, "work_function_eV": {"clean": 4.74, "with_it": 4.46}, "largest_move_of_a_slab_atom_Å": 0.34, "wavenumbers_cm-1": "33i 25 36 40 65 79 92 96 104 116 120 140 155 165 175 197 223 250 259 272 328 389 414 464 483 536 590 602 796 918 995 1043 1061 1069 1076 1122 1168 1279 1344 1370 1389 1404 1406 1408 1419 1423 1427 1587 2782 2881 2916 2935 2938 2962 2997 2999 3063"}}, "notes": ["SiCl3N(C(CH3)(NCH3))(CH3)* is taken as it lands from the gas, with no full bond from its Si to the slab. A form with one may be much lower, and may be the one in which it lands on another face.", "Whatever has over nine atoms other than H is in a wider cell than the rest. Each energy is taken against its own cell's clean slab.", "In RPBE the reactant lies above the free molecule at this structure, so that method's rates here mean little."], "run_times": ["a search for a fragment's poses with the learned potential PET-MAD (163 atoms): 1,992 s on 16 vCPUs (AMD EPYC).", "a search for a step's saddles with the learned potential PET-MAD (163 atoms): 6,051 s on 16 vCPUs (AMD EPYC).", "rev-vdW-DF2 search for a saddle and its ends in our DFT code, with the learned potential PET-MAD choosing the steps (163 atoms): 8,294 s on 16 vCPUs (AMD EPYC).", "rev-vdW-DF2 relaxation of a slab in our DFT code (144 atoms): 56 s on 16 vCPUs (AMD EPYC).", "rev-vdW-DF2 single point on a slab in our DFT code, with a search for lower electronic states, 3 runs (144 to 163 atoms): 43 to 505 s each on 16 vCPUs (AMD EPYC).", "r²SCAN+rVV10 single point on a slab in our DFT code, with a search for lower electronic states, 2 runs (144 to 163 atoms): 229 to 273 s each on 16 vCPUs (AMD EPYC).", "optB88-vdW single point on a slab in our DFT code, with a search for lower electronic states, 2 runs (144 to 163 atoms): 49 to 65 s each on 16 vCPUs (AMD EPYC).", "RPBE single point on a slab in our DFT code, with a search for lower electronic states, 2 runs (144 to 163 atoms): 35 to 58 s each on 16 vCPUs (AMD EPYC).", "searches for saddles and their ends with a learned potential, and not DFT (163 atoms): 13 s on one shared H100.", "rev-vdW-DF2 relaxation of a held top in our DFT code, with the learned potential PET-MAD choosing the steps (163 atoms): 198 s on 16 vCPUs (Intel Xeon).", "rev-vdW-DF2 force constants of an adsorbate by finite differences in our DFT code, 4 runs (163 atoms): 905 to 2,275 s each on 16 vCPUs (AMD EPYC, Intel Xeon)."]}